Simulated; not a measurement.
{"formula": "Sr2MnPt3As4", "space_group": "P-4m2", "property": "magnetic moments under pressure", "method": {"name": "r²SCAN, from cells of slightly less and more volume with the shape and atoms relaxed, at 0 K", "program": "dft", "known_error": "In our tests of r²SCAN on three strongly magnetic metals, the net moment's fall with pressure was within 12% of the measured one in two of them, but three times too small in YFe₂, and in 29 crystals whose d ln m/d ln V was 1 or more, another meta-GGA found no magnetic order in half, and typically differed by a factor of two in the rest."}, "notes": ["The values leave out spin–orbit coupling.", "The remaining notes are on the crystal's structure and ground state.", "r²SCAN can give a metal moments that are too large, or that the real one lacks, and can choose the wrong order."], "caution": "Some of these results are doubtful; see the notes after them.", "values": {"log_moment_slope_with_log_volume": 0.32, "hydrostatic_bulk_modulus_GPa": 98.6}, "structure": {"cell": {"a": 4.427, "c": 10.276}, "sites": [["Sr", "2g", 0, 0.5, 0.2565], ["Mn", "1a", 0, 0, 0], ["Pt", "1b", 0.5, 0.5, 0], ["Pt", "2g", 0, 0.5, 0.6165], ["As", "1c", 0.5, 0.5, 0.5], ["As", "1d", 0, 0, 0.5], ["As", "2g", 0, 0.5, 0.8641]], "relaxed_in": "r²SCAN", "starting_structure": "a calculated one from the Alexandria database"}, "ground_state": {"method": "r²SCAN", "program": "dft", "energy_above_hull_meV_per_atom": 82, "magnetic_order": "ferromagnetic", "kind_of_order_is_decided_in_this_method": false}, "notes_on_the_results": {"notes": ["With 2% less and more volume (steps of 0.02 in ln V), and the shape and atoms relaxed, in the same magnetic order, the pressure changes by +2.07 and −1.88 GPa, which is a bulk modulus of 98.6 GPa. Each 1% of volume changes a by 0.36% and c by 0.29%.", "The integral of the spin density's size, which is 0.48 μB per atom, changes by −0.66% when squeezed and by +0.63% when stretched, so d ln m/d ln V is 0.32. The net moment changes by −0.028 and +0.026 μB per formula unit.", "Its elastic constants didn't settle whether the structure is mechanically stable, and these results are for it with its symmetry kept.", "The remaining notes are on the crystal's structure and ground state.", "The magnetic order is undecided, since the lowest states are too close to rank with confidence."]}, "run_times": {"this_property": ["r²SCAN relaxation in a fixed cell, 5 runs (10 atoms, 432 k-points, spin-polarised): from 32 s (2 steps) to 57 s (3 steps) on 16 vCPUs (Intel Xeon), summing to 3.4 min."]}}